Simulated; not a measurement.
{"formula": "Rb3Ca2PuO6", "space_group": "C2/m", "property": "magnetic ground state among collinear orders", "method": {"name": "r²SCAN+U (U = 1 eV on Pu)", "program": "dft", "known_error": "Our tests don't give its error for the magnetic order of a compound of Np or Pu, and it can choose the wrong order, or give one to a crystal that really has none."}, "notes": ["The moments are spins alone, and a site's is that within a sphere whose radius is about 0.4 of its atom's shortest bond.", "A label such as O1 counts that element's sites, in the structure's order.", "The values with spin–orbit coupling rest on a further run, with no atom moved and the spins started along c. All the others leave it out. A small change in an actinide's spin doesn't show that the coupling matters little.", "The moments on plutonium are the spins alone, without the orbital moment, which opposes the spin and is usually as large or larger. The real moments on plutonium, and their order, may be quite different, or they may vanish."], "caution": "Some of these results are doubtful; see the notes after them.", "structure": {"cell": {"a": 6.054, "b": 10.48, "c": 6.774, "beta": 107.25}, "sites": [["Rb", "2a", 0, 0, 0], ["Rb", "4g", 0, 0.3275, 0], ["Ca", "4h", 0, 0.1664, 0.5], ["Pu", "2d", 0, 0.5, 0.5], ["O", "4i", 0.2564, 0, 0.6806], ["O", "8j", 0.2116, 0.348, 0.678]], "relaxed_in": "r²SCAN+U (U = 1 eV on Pu)", "starting_structure": "a calculated one from the Alexandria database"}, "values": {"magnetic_order": "ferromagnetic", "kind_of_order_is_decided_in_this_method": false, "net_moment_μB_per_formula_unit": 3.0, "magnetisation_T": 0.17, "site_moments_μB": {"Pu": 2.82, "O1": -0.04, "O2": -0.04}, "with_spin_orbit": {"sizes_of_spin_moments_μB": {"Pu": 2.64}, "net_spin_moment_μB_per_formula_unit": 2.84}, "without_it_on_the_same_k_points": {"sizes_of_spin_moments_μB": {"Pu": 2.82}, "net_spin_moment_μB_per_formula_unit": 3.0}, "list_of_orders": [{"order": "spins opposed in 2/3 of the Pu–Pu pairs at 6.05 Å and all at 6.77 Å", "energy_meV_per_magnetic_atom": -0.4}, {"order": "spins opposed in 2/3 of the Pu–Pu pairs at 6.05 Å and none at 6.77 Å", "energy_meV_per_magnetic_atom": -0.3}, {"order": "spins opposed in none of the Pu–Pu pairs at 6.05 Å and all at 6.77 Å", "energy_meV_per_magnetic_atom": 0.0}, {"order": "parallel spins", "energy_meV_per_magnetic_atom": 0}]}, "ground_state": {"method": "r²SCAN+U", "program": "dft", "energy_above_hull_meV_per_atom": 0}, "notes_on_the_results": {"notes": ["By their coarse meshes of k-points, the list's energies can be several meV off.", "The lowest orders that were compared lie within 1 meV per magnetic atom of each other, so in this method the crystal would order only below about 10 K, if at all, unless other pairs of spins couple more strongly.", "The magnetic order is undecided, since the lowest states are too close to rank with confidence. One of them has opposed spins and no net moment, and the values are for another.", "No state is clearly lower than this one, of those found from seven collinear starts. The list's distances and energies, per Pu, are from rougher runs with fewer k-points, on the structure relaxed from parallel spins. With the full k-points, and relaxed only where that promised a gain, the best other state lies 0.3 meV per Pu lower. That is so slight that parallel spins are shown by convention. The gap depends on the order: in r²SCAN+U and on the same k-points, another state, with opposed spins and no net moment, has a gap that is 0.07 eV wider. The list leaves out the state without moments, which lies at +2190.", "The electrons with a U may settle in several states, and this is the lowest that a search found in this cell. A run that starts from free atoms' orbitals, with high parallel spins, ends instead in another insulating state. That lies 11 meV per atom above the lowest state that a search of the orbitals finds, with both on a starting guess that a learned potential had relaxed and DFT hadn't."]}}